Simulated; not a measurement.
{"formula": "BaZn2F6", "space_group": "P-31m", "property": "refractive index and optical absorption", "method": {"name": "r²SCAN by independent particles, moved to HSE06's gap, without excitons, local fields, phonons or spin–orbit coupling", "program": "dft", "known_error": "In our tests on 54 crystals with direct gaps over 1.2 eV, it missed the refractive index measured below the gap by 3% on average, while Abbe numbers were about a quarter too high, and absorption near the edge was often only half the measured."}, "notes": ["The onsets rest on HSE06's gap, which is too narrow in such halides, and leave out excitons, which lower a real edge and so take back part of that error. In our tests on five, that gap lay from 1.5 eV under the measured edge of absorption to 0.3 above it.", "The remaining notes are on the crystal's structure and ground state.", "The gap of a halide in r²SCAN is typically 25 to 35% too narrow, by our tests."], "values": {"refractive_index_at_long_wavelengths": 1.46, "electronic_permittivity": 2.14, "refractive_index_at_589_nm": 1.47, "birefringence_at_long_wavelengths": 0.001, "birefringence_at_589_nm": 0.001, "abbe_number": 93, "onset_of_direct_absorption_at_1_per_μm_eV": 8.04, "onset_above_band_gap_eV": 0.92, "onset_of_direct_absorption_at_10_per_μm_eV": 8.87, "direct_absorption_at_589_nm_per_μm": 0, "efficiency_of_an_ideal_solar_cell_0.5_μm_thick_by_direct_absorption_percent": 0.0}, "structure": {"cell": {"a": 5.37, "c": 5.565}, "sites": [["Ba", "1a", 0, 0, 0], ["Zn", "2d", "1/3", "2/3", 0.5], ["F", "6k", 0.3799, 0, 0.2948]], "relaxed_in": "r²SCAN", "starting_structure": "a calculated one from the Alexandria database"}, "ground_state": {"method": "r²SCAN", "program": "dft", "energy_above_hull_meV_per_atom": 24, "magnetic_order": "none"}, "notes_on_the_results": {"notes": ["Every transition is moved up by 1.75 eV, which makes the least direct gap 7.31 eV, as in HSE06. The band gap in HSE06 is 7.12 eV, and without phonons nothing is absorbed between the two.", "The transition across r²SCAN's least direct gap, at Γ, is forbidden or nearly so: its Kane energy 2|p|²/m is under 0.01 eV. The first transition at that point whose mean Kane energy is 1 eV or more lies 1.13 eV higher.", "Direct absorption that is under 1 per μm, but can still matter in a thick piece, begins at the least direct gap of 7.31 eV.", "Some polarisation reaches 1 per μm at 7.95 eV, and at 8.35 eV all of them do, a spread of 0.40 eV. By axis, it is first reached at 7.95 eV across c and 8.35 eV along c.", "Up to 14 eV, the mean ε₂, smoothed, has peaks of 1.6 at 10.6 eV and 1.6 at 12.8 eV."]}, "run_times": {"this_property": ["HSE06 single point with band energies (9 atoms, 4×4×4 k-mesh, bands at 1 k-point): 12 s on 16 vCPUs (AMD EPYC).", "r²SCAN single point with independent-particle optics, 2 runs (9 atoms, 150 k-points): 8 s (1 k-point for the optics, 26 empty bands) and 9.2 min (37 empty bands) on 4 vCPUs (AMD EPYC).", "Together these used 40 vCPU-minutes."]}}